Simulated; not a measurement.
{"formula": "AcIrH4", "space_group": "C2/c", "property": "electric field gradients and quadrupole couplings", "method": {"name": "r²SCAN", "program": "dft", "known_error": "These runs use's own PAW data, which differ from the ground state's."}, "notes": ["The gradients are for atoms at rest. Vzz is the tensor's principal value of largest size. A coupling is the size of eQVzz/h, for the isotope's tabulated quadrupole moment Q (Stone, IAEA, INDC(NDS)-0833, 2021). A site's number counts its element's sites in the structure's order.", "Spin–orbit coupling is left out, which can move the gradients at and beside Ir. In our tests it moved some heavy elements' by next to nothing, and Bi's in Bi₂Se₃ by over half.", "We haven't compared a gradient at Ac with measurement, so the known error doesn't cover it.", "Our tests had no ²H.", "The remaining notes are on the crystal's structure and ground state.", "The gap in r²SCAN is typically 20 to 30% too narrow, by our tests.", "With spin–orbit coupling a gap in r²SCAN is usually too narrow, so it needn't be nearer the real one than the gap without."], "structure": {"cell": {"a": 8.141, "b": 4.813, "c": 7.707, "beta": 105.17}, "sites": [["Ac", "4e", 0, 0.2187, 0.25], ["Ir", "4c", 0.25, 0.25, 0], ["H", "8f", 0.0416, 0.2889, 0.912], ["H", "8f", 0.2058, 0.0546, 0.5803]], "relaxed_in": "r²SCAN", "starting_structure": "a calculated one from the Open Quantum Materials Database"}, "values": {"sites": {"Ac": {"Vzz_1e21_V_per_m2": 10.3, "asymmetry": 0.35}, "Ir": {"Vzz_1e21_V_per_m2": 81.6, "asymmetry": 0.05, "Vzz_axis": "at 89° to the line to its nearest atom, an H", "isotope": "191Ir", "quadrupole_coupling_size_MHz": 1610, "highest_NQR_line_MHz": 805}, "H1": {"Vzz_1e21_V_per_m2": 1.1, "asymmetry": 0.09, "isotope": "2H", "quadrupole_coupling_size_MHz": 0.076, "highest_NQR_line_MHz": 0.059}, "H2": {"Vzz_1e21_V_per_m2": 1.09, "asymmetry": 0.11, "isotope": "2H", "quadrupole_coupling_size_MHz": 0.076, "highest_NQR_line_MHz": 0.059}}}, "ground_state": {"method": "r²SCAN", "program": "dft", "energy_above_hull_meV_per_atom": 0, "magnetic_order": "none"}, "notes_on_the_results": {"notes": ["Among the atoms of Ir, Vzz lies along 2 different directions.", "By Löwdin's projections in the DFT code, Ir's d orbitals hold 8.11 electrons, and dxy + dx²−y² − (dxz + dyz)/2 − dz² is −0.47, with z along the axis of Vzz. These counts move charge from anions to cations, so they compare only between sites with like neighbours, and to about 0.03 electron. A positive imbalance makes Vzz more positive, but uneven p orbitals, which aren't counted, often outweigh it.", "The gradient at Ir is less sure than the known error says."]}, "run_times": {"this_property": ["r²SCAN single point with electric field gradients (12 atoms, 256 k-points): 16 s on 4 vCPUs (Intel Xeon).", "r²SCAN single point (12 atoms, 256 k-points): 33 s on 4 vCPUs (Intel Xeon).", "Together these used 3.3 vCPU-minutes."]}}